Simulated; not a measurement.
{"formula": "Ag2SeS3", "space_group": "Cc", "property": "electric field gradients and quadrupole couplings", "method": {"name": "r²SCAN", "program": "dft", "known_error": "In our tests on 74 crystals, 83 quadrupole couplings of various elements lay typically 10% from the measured ones, and within 25% four times in five, though small ones can be far off."}, "notes": ["The gradients are for atoms at rest. Vzz is the tensor's principal value of largest size. A coupling is the size of eQVzz/h, for the isotope's tabulated quadrupole moment Q (Stone, IAEA, INDC(NDS)-0833, 2021). A site's number counts its element's sites in the structure's order.", "The remaining notes are on the crystal's structure and ground state.", "r²SCAN puts Cu's and Ag's filled d levels too high, so such a compound's gap is typically 0.6 to 1.1 eV too narrow, and can close."], "caution": "Some of these results are doubtful; see the notes after them.", "structure": {"cell": {"a": 6.632, "b": 11.277, "c": 7.858, "beta": 113.17}, "sites": [["Ag", "4a", 0, 0.0313, 0], ["Ag", "4a", 0.0461, 0.3007, 0.5504], ["Se", "4a", 0.0262, 0.36, 0.0594], ["S", "4a", 0.3929, 0.3785, 0.1849], ["S", "4a", 0.4215, 0.0173, 0.1646], ["S", "4a", 0.4692, 0.2845, 0.7267]], "relaxed_in": "r²SCAN", "starting_structure": "a calculated one from the Alexandria database"}, "values": {"sites": {"Ag1": {"Vzz_1e21_V_per_m2": -7.12, "asymmetry": 0.86}, "Ag2": {"Vzz_1e21_V_per_m2": -4.94, "asymmetry": 0.97}, "Se": {"Vzz_1e21_V_per_m2": -26.7, "asymmetry": 0.07}, "S1": {"Vzz_1e21_V_per_m2": 21.7, "asymmetry": 0.23, "Vzz_axis": "towards a neighbouring Se", "isotope": "33S", "quadrupole_coupling_size_MHz": 36.5, "highest_NQR_line_MHz": 18.4}, "S2": {"Vzz_1e21_V_per_m2": 23.8, "asymmetry": 0.17, "Vzz_axis": "towards a neighbouring Se", "isotope": "33S", "quadrupole_coupling_size_MHz": 40.0, "highest_NQR_line_MHz": 20.1}, "S3": {"Vzz_1e21_V_per_m2": 22.4, "asymmetry": 0.15, "Vzz_axis": "towards a neighbouring Se", "isotope": "33S", "quadrupole_coupling_size_MHz": 37.6, "highest_NQR_line_MHz": 18.9}}}, "ground_state": {"method": "r²SCAN", "program": "dft", "energy_above_hull_meV_per_atom": 71, "magnetic_order": "none"}, "notes_on_the_results": {"notes": ["By Löwdin's projections, S1's p orbital along the axis of Vzz holds 1.12 electrons, and the two across it 1.76 each on average; S2's p orbital along the axis of Vzz holds 1.08 electrons, and the two across it 1.76 each on average; S3's p orbital along the axis of Vzz holds 1.11 electrons, and the two across it 1.77 each on average. These counts move charge from anions to cations, so they compare only between sites with like neighbours, and to about 0.03 electron. In our tests such counts followed large changes of a gradient, but not always those of about 10%.", "Where the asymmetry is near 1, Vzz's sign and axis say little."]}, "run_times": {"this_property": ["r²SCAN single point with electric field gradients (12 atoms, 180 k-points): 11 s on 16 vCPUs (AMD EPYC).", "r²SCAN single point (12 atoms, 180 k-points): 16 s on 16 vCPUs (AMD EPYC).", "Together these used 7.2 vCPU-minutes."]}}